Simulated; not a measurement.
{"formula": "La5Sb4As", "space_group": "I4/mmm", "property": "Bader charges", "method": {"name": "r²SCAN+rVV10, with Bader's analysis of the density", "program": "our DFT code", "known_error": "In our tests on over 100 crystals, our DFT code's and VASP's mean charges of an element differed by 0.01 e in the median, and by about 0.3 e at most, in perchlorates, where our DFT code's match a calculation with all the electrons."}, "notes": ["Sites are numbered by element in the order of the structure's list, and are given only where an element's atoms differ by 0.05 e or more.", "A Bader charge is not an oxidation state: in a salt it's usually smaller, and in an alloy it also counts how the atoms share the space.", "Our own script averages the atoms' charges, and gives any maximum of the density on a bond between two like atoms of a non-metal or metalloid to those atoms.", "Electrons between the atoms, as in an electride, count as an atom's unless the density has a maximum there.", "The values leave out spin–orbit coupling."], "caution": "The crystal's structure or ground state is in some doubt; see the notes after the results.", "values": {"mean_charges_e": {"La": 1.61, "Sb": -1.59, "As": -1.71}, "charges_of_unlike_sites_e": {"La1": 1.68, "La2": 1.59, "La3": 1.61}, "mean_basin_volumes_Å3": {"La": 24.2, "Sb": 44.2, "As": 39.6}}, "structure": {"cell": {"a": 4.574, "c": 32.286}, "sites": [["La", "2a", 0, 0, 0], ["La", "4e", 0, 0, 0.1999], ["La", "4e", 0, 0, 0.404], ["Sb", "4e", 0, 0, 0.0992], ["Sb", "4e", 0, 0, 0.3014], ["As", "2b", 0, 0, 0.5]], "relaxed_in": "r²SCAN+rVV10", "starting_structure": "a calculated one from the Alexandria database"}, "ground_state": {"method": "r²SCAN+rVV10", "program": "our DFT code", "energy_above_hull_meV_per_atom": 21, "magnetic_order": "none"}, "notes_on_the_results": {"notes": ["The remaining notes are on the crystal's structure and ground state.", "The ground state's bands, in r²SCAN+rVV10, touch or overlap only slightly, and that functional can close a real gap."]}, "run_times": {"this_property": ["Our DFT code, r²SCAN+rVV10 single point with Bader charges (10 atoms, 256 k-points): 38 s on 4 vCPUs (AMD EPYC)."]}}